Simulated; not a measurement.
{"film": "amorphous Si₃N₄", "guest": "Ni", "charge": "+1", "method": "Plane-wave PAW DFT in our DFT code, at Γ, in fixed periodic cells with one added atom of the guest. Many starts were proposed by a learned potential, and r²SCAN found every structure here, with a cutoff of 330 eV, coarse grids and a held total spin. Energies are single points at those structures, with a free spin and the program's search for lower electronic states, in r²SCAN, r²SCAN+rVV10 and PBEsol at 570 eV, and in HSE06 and DD-PBE0 at 510 eV. (The cutoffs are smooth, and the program's warnings quote their upper ends, 10% higher.) Another method may prefer another site, spin or path than r²SCAN's. DD-PBE0 is PBE0 with 1/ε∞ of exact exchange, here 0.24. A full shell with a wide gap was tested for a magnetic state only in r²SCAN. There is no spin–orbit coupling, and no thermal or zero-point term. A cell's highest filled and lowest empty Kohn–Sham levels are given where they lie at the guest, shifted for its images, which can put them outside the gap.", "cells": "The film is modelled by 6 periodic cells, with no surface, which were chosen from 32 for a low energy, a wide gap and few dangling bonds. First learned NEP potentials quenched them from the melt at a median rate of about 20 K/ps and a chosen density, with springs against gas molecules, and the learned PET-MAD-S 1.6 annealed those. r²SCAN, in an earlier build of our DFT code, then aged each by keeping whichever of over 100 local disturbances lowered it, and r²SCAN+rVV10 relaxed it to zero stress. This record uses 4 of them.", "check_against_measurements": "This film and charge haven't been checked. In the method's main check, which it missed, singly charged ions' barriers in SiO₂ and As₂Se₃ were about a quarter too low. Six looser comparisons were from 56% too low to 31% too high, and four disputed or doubtful measurements were missed by factors of 2 to 9.", "known_errors": "Cells' barriers scatter by a median 21% of their mean. A missed chain leaves a barrier too high, and a missed site too low. Searched twice as hard from another seed, 11 barriers under 2.8 eV moved by a mean of 7% (37% at worst). Higher ones are usually too high: 11 moved by a mean of 12% (39% at worst), mostly downwards. The RPA, at r²SCAN's structures, differed from 113 full shells' barriers by a mean of 4%, and VASP's r²SCAN from 14 barriers by 1%. In cells four times as large, 9 barriers at charge +1 moved by a mean of 1.4%, and 3 other saddles weren't found again. Real films have rarer and deeper traps, and other defects, than a few small cells do.", "film_alone": {"atoms_in_a_cell": {"N": 64, "Si": 48}, "density_g_per_cm3": 3.08, "r²SCAN_permittivity_at_Γ_as_a_median_of_three_cells": {"static": 8.44, "optical": 4.11}, "gap_at_Γ_eV": {"r²SCAN": 3.44, "r²SCAN+rVV10": 3.4, "PBEsol": 2.91, "HSE06": 4.31, "DD-PBE0": 4.98}, "flaws_summed_over_these_cells": {"N with 4 bonds": 14, "N with 2 bonds": 8, "Si with 5 bonds": 6}}, "definitions": "A cell's barrier is the highest top on the lowest chain of hops found that takes the guest from its lowest site to a site at least 10 Å away, and counts from the lowest site. The search, in r²SCAN, pulled the guest from the low sites in many directions, ran elastic bands between some of them, converged the saddles that mattered, and relaxed to both sides of each. The other methods were run only at the first site and r²SCAN's one or two highest tops, so they can miss their own highest. It's that atom's own barrier, with no field and no other defect. The charge is the whole cell's, and the barrier has no correction for its images. The film's strain energy is that of its atoms as they stand, with the guest taken away, over the untouched film. Its lasting change compares the last site with the first, each emptied and relaxed. Two of the film's atoms count as bonded up to 0.33 Å over their covalent radii's sum, unless both are Si, Ge, B or P and they share two or more N, O or C neighbours. A bond is listed as broken or made only if their distance also changes by over 0.5 Å, and a metal's contacts with metals, Si or Ge aren't listed.", "this_charge's_mean_energy_over_the_stablest_at_mid-gap_eV": {"r²SCAN": 0.32, "HSE06": 0.0}, "mean_barrier_eV": {"r²SCAN": 2.36, "r²SCAN+rVV10": 2.39, "PBEsol": 2.16, "HSE06": 2.42, "DD-PBE0": 2.41}, "methods_spread_percent_of_r²SCAN's": 11, "methods_agree_on_the_cells'_order": true, "rates": {"about": "log₁₀ of the rate a second of such a move, from each method's mean barrier, with an assumed prefactor of 10¹³ a second, no field, and the film and the charge unchanged. An error of 0.2 eV is 1.5 powers of ten at 400 °C.", "100 °C": {"r²SCAN": -18.9, "r²SCAN+rVV10": -19.3, "PBEsol": -16.2, "HSE06": -19.7, "DD-PBE0": -19.5, "r²SCAN's_slowest_and_fastest_cells": [-27.7, -8.8]}, "400 °C": {"r²SCAN": -4.7, "r²SCAN+rVV10": -4.9, "PBEsol": -3.2, "HSE06": -5.1, "DD-PBE0": -5.0, "r²SCAN's_slowest_and_fastest_cells": [-9.5, 0.9]}}, "by_cell": {"cell 1": {"search": "163 pulls and 13 bands met 52 sites and 12 converged saddles, in 4,821 force calls, of which the last 4,067 gained little or nothing.", "barrier_eV": {"r²SCAN": 1.62, "r²SCAN+rVV10": 1.68, "PBEsol": 1.46, "HSE06": 1.87, "DD-PBE0": 1.87}, "r²SCAN": {"lowest_site": {"film's_bonds_changed": "none", "neighbours_Å": "N 2.02, N 2.05, N 2.12", "guest's_Bader_charge_e": 0.66, "cell's_moment_μB": 1.0, "guest's_Hirshfeld_moment_μB": 0.91, "highest_filled_level": {"over_the_film's_valence_edge_eV": 0.82, "share_on_the_guest": 0.86}, "lowest_empty_level": {"over_the_film's_valence_edge_eV": 2.3, "share_on_the_guest": 0.78}, "film's_strain_energy_eV": 0.49, "atoms_within_3.6_Å_of_the_guest_xyz": "N 0.25 -0.06 2.01; N -1.41 0.59 -1.36; N 1.34 -0.63 -1.52; Si 1.82 0.86 1.79; N -0.88 -2.27 -1.18; N -1.91 1.49 1.33; Si -2.64 1.05 -0.19; N 2.65 1.11 0.27; Si -2.17 -1.06 -1.59; Si -1.25 0.66 2.67; Si 0.78 -2.24 -1.87; Si 2.98 -0.14 -0.88; Si -0.87 1.88 -2.46; Si 0.54 -1.55 2.92; Si 1.66 0.33 -3.02; N -3.44 -0.50 -0.42"}, "highest_top": {"distance_from_the_lowest_site_Å": 8.1, "film's_bonds_changed_since_then": "none", "neighbours_Å": "N 1.81, N 1.88, N 2.04, Si 2.26, Si 2.31, N 2.40", "guest's_Bader_charge_e": 0.46, "cell's_moment_μB": 1.0, "guest's_Hirshfeld_moment_μB": 0.62, "lowest_empty_level": {"over_the_film's_valence_edge_eV": 0.69, "share_on_the_guest": 0.51}, "film's_strain_energy_eV": 1.46, "atoms_within_3.6_Å_of_the_guest_xyz": "N -0.09 0.70 1.67; N -0.63 -1.05 -1.43; N -0.05 1.69 -1.13; Si 0.10 -1.30 1.85; Si 0.94 -1.93 -0.85; Si -0.66 0.54 -2.19; N 1.50 -1.68 0.84; Si -1.63 1.50 1.84; Si 1.48 2.37 -0.95; Si 0.64 2.27 1.84; N 2.78 1.28 -1.18; N 1.99 -1.58 -2.11; N 1.76 2.76 0.74; N -0.82 -2.78 1.75; Si -1.02 -2.57 -2.15; N -3.13 1.10 1.18; N 0.41 0.47 -3.52"}, "hops": [{"top_eV": 1.11, "neighbours_at_the_top_Å": "N 2.04, N 2.05", "next_site_eV": 0.23, "neighbours_there_Å": "N 1.94, N 1.96, N 1.97", "guest_moves_Å": 4.7, "film's_largest_move_Å": 0.9, "lesser_sites_passed": 3}, {"top_eV": 0.62, "neighbours_at_the_top_Å": "N 1.88, N 1.93, N 2.10, Si 2.51", "next_site_eV": 0.34, "neighbours_there_Å": "N 1.94, N 1.94, N 1.98", "guest_moves_Å": 0.1, "film's_largest_move_Å": 0.9}, {"top_eV": 1.55, "neighbours_at_the_top_Å": "N 2.09, N 2.15, N 2.47, Si 2.86", "next_site_eV": 0.45, "neighbours_there_Å": "N 2.03, N 2.10, N 2.11, N 2.42, Si 2.51", "guest_moves_Å": 4.7, "film's_largest_move_Å": 0.1, "lesser_sites_passed": 2}, {"top_eV": 0.83, "neighbours_at_the_top_Å": "N 2.14, N 2.35, N 2.42", "next_site_eV": 0.61, "neighbours_there_Å": "N 2.04, N 2.07, N 2.12, N 2.16, Si 2.42, Si 2.46, N 2.52", "guest_moves_Å": 3.5, "film's_largest_move_Å": 0.2, "lesser_sites_passed": 1}, {"top_eV": 1.62, "neighbours_at_the_top_Å": "N 1.81, N 1.88, N 2.04, Si 2.26, Si 2.31, N 2.40", "next_site_eV": 0.01, "neighbours_there_Å": "N 2.01, N 2.02, N 2.21, Si 2.27, N 2.46", "guest_moves_Å": 3.9, "film's_largest_move_Å": 0.2, "lesser_sites_passed": 1}, {"top_eV": 1.01, "neighbours_at_the_top_Å": "N 1.97, N 2.04, N 2.12, Si 2.24, N 2.28, Si 2.36", "next_site_eV": 0.58, "neighbours_there_Å": "N 1.99, N 2.00, N 2.04, N 2.15, Si 2.17", "guest_moves_Å": 2.0, "film's_largest_move_Å": 0.3}], "film's_bonds_changed_at_the_end": "none", "lasting_change_in_the_film_eV": 0.0}}, "cell 2": {"search": "5 paths that a learned potential proposed, 374 pulls (24 of them drawing together atoms of the film that had lost a bond) and 14 bands met 75 sites and 21 converged saddles, in 9,042 force calls, of which the last 3,778 gained little or nothing.", "barrier_eV": {"r²SCAN": 2.36, "r²SCAN+rVV10": 2.37, "PBEsol": 2.05, "HSE06": 2.41, "DD-PBE0": 2.41}, "r²SCAN": {"lowest_site": {"film's_bonds_changed": {"broken": {"Si–N": 1}}, "neighbours_Å": "N 1.95, N 1.96, N 2.06, Si 2.42", "guest's_Bader_charge_e": 0.64, "cell's_moment_μB": 1.0, "guest's_Hirshfeld_moment_μB": 0.89, "highest_filled_level": {"over_the_film's_valence_edge_eV": 0.24, "share_on_the_guest": 0.79}, "lowest_empty_level": {"over_the_film's_valence_edge_eV": 2.59, "share_on_the_guest": 0.71}, "film's_strain_energy_eV": 0.76, "atoms_within_3.6_Å_of_the_guest_xyz": "N 0.40 1.91 -0.01; N -0.73 -1.68 -0.69; N 1.34 -0.69 1.40; Si -2.24 -0.89 0.18; N -2.47 0.43 -0.91; Si -0.19 -1.43 -2.32; Si 1.55 1.05 2.11; Si 1.26 2.19 -1.47; Si 0.28 -1.85 2.25; N 1.54 -1.41 -2.06; Si -0.68 2.65 1.12; N 0.00 1.81 2.56; N -0.95 -0.05 -3.07; N -1.29 -1.33 2.62; N 1.40 1.12 -2.84; Si 2.87 -1.60 0.96; Si -1.22 -3.21 -0.05; N -2.39 2.48 0.80; Si -2.33 0.84 -2.53; N -3.33 -0.10 1.27"}, "highest_top": {"distance_from_the_lowest_site_Å": 4.8, "film's_bonds_changed_since_then": {"broken": {"Si–N": 3}, "made": {"Si–N": 3}}, "neighbours_Å": "N 1.79, N 1.89, N 2.00, Si 2.31", "guest's_Bader_charge_e": 0.57, "cell's_moment_μB": 1.0, "guest's_Hirshfeld_moment_μB": 0.85, "highest_filled_level": {"over_the_film's_valence_edge_eV": -0.24, "share_on_the_guest": 0.41}, "lowest_empty_level": {"over_the_film's_valence_edge_eV": 1.99, "share_on_the_guest": 0.66}, "film's_strain_energy_eV": 3.17, "atoms_within_3.6_Å_of_the_guest_xyz": "N -1.68 -0.48 0.40; N 0.80 1.66 0.45; N 1.72 -0.40 -0.94; Si -0.73 1.78 -1.28; Si 2.31 1.04 0.01; N -0.58 0.60 -2.57; Si -1.49 -1.48 1.71; Si 0.92 -0.21 -2.56; Si -2.31 -1.30 -0.92; N -0.08 -1.48 2.68; Si 0.62 2.25 2.05; N -0.47 1.26 2.94; N 0.43 -3.34 -0.39; N 3.05 0.55 1.49; N -2.30 2.44 -0.83; Si 3.08 -1.44 -1.08"}, "hops": [{"top_eV": 1.38, "top_is": "the highest point of a pull or a band, as no saddle converged", "neighbours_at_the_top_Å": "N 2.05, Si 2.23, N 2.24, N 2.29, N 2.32, N 2.46, Si 2.58, Si 2.59", "next_site_eV": 0.68, "neighbours_there_Å": "N 1.96, N 2.02, N 2.02, N 2.32, N 2.37, Si 2.44", "guest_moves_Å": 2.6, "film's_largest_move_Å": 0.3}, {"top_eV": 1.65, "neighbours_at_the_top_Å": "N 1.85, N 1.93, N 2.18, Si 2.41", "next_site_eV": 0.76, "neighbours_there_Å": "N 1.88, N 1.98, N 2.12, Si 2.24, N 2.42, Si 2.42", "guest_moves_Å": 1.7, "film's_largest_move_Å": 1.6, "lesser_sites_passed": 2}, {"top_eV": 1.74, "neighbours_at_the_top_Å": "N 1.84, N 2.09, N 2.10", "next_site_eV": 0.86, "neighbours_there_Å": "N 1.91, N 1.94, N 2.14, Si 2.37", "guest_moves_Å": 2.8, "film's_largest_move_Å": 1.6, "lesser_sites_passed": 3}, {"top_eV": 2.12, "neighbours_at_the_top_Å": "N 1.84, N 1.95, Si 2.15, N 2.18, N 2.47", "next_site_eV": 1.33, "neighbours_there_Å": "N 1.86, N 2.01, N 2.06, Si 2.22", "guest_moves_Å": 1.7, "film's_largest_move_Å": 1.6, "lesser_sites_passed": 1}, {"top_eV": 2.36, "neighbours_at_the_top_Å": "N 1.79, N 1.89, N 2.00, Si 2.31", "next_site_eV": 0.53, "neighbours_there_Å": "N 2.01, N 2.09, N 2.10", "guest_moves_Å": 3.5, "film's_largest_move_Å": 1.6, "lesser_sites_passed": 2}, {"top_eV": 2.36, "neighbours_at_the_top_Å": "N 1.89, N 2.01, N 2.08, Si 2.32, Si 2.39", "next_site_eV": 1.71, "neighbours_there_Å": "N 1.80, N 1.92, N 1.97", "guest_moves_Å": 5.9, "film's_largest_move_Å": 0.3, "lesser_sites_passed": 3}], "film's_bonds_changed_at_the_end": {"made": {"Si–N": 1}}, "lasting_change_in_the_film_eV": 0.0}}, "cell 3": {"search": "230 pulls and 16 bands met 56 sites and 9 converged saddles, in 5,616 force calls, of which the last 3,963 gained little or nothing.", "barrier_eV": {"r²SCAN": 2.44, "r²SCAN+rVV10": 2.48, "PBEsol": 2.2, "HSE06": 2.58, "DD-PBE0": 2.58}, "r²SCAN": {"lowest_site": {"film's_bonds_changed": "none", "neighbours_Å": "N 1.89, N 1.98, N 2.25, Si 2.39", "guest's_Bader_charge_e": 0.62, "cell's_moment_μB": 1.0, "guest's_Hirshfeld_moment_μB": 0.9, "highest_filled_level": {"over_the_film's_valence_edge_eV": 0.42, "share_on_the_guest": 0.83}, "lowest_empty_level": {"over_the_film's_valence_edge_eV": 2.54, "share_on_the_guest": 0.75}, "film's_strain_energy_eV": 0.63, "atoms_within_3.6_Å_of_the_guest_xyz": "N -0.32 -1.39 1.23; N 1.47 1.31 0.21; N 0.14 1.32 -1.82; Si 1.81 0.67 -1.41; Si 0.40 2.52 0.91; Si -1.23 0.78 -2.57; N -0.01 1.73 2.43; N -0.32 -2.17 -2.09; N 1.98 -0.89 -2.23; Si 0.91 -2.52 1.59; Si -1.66 -1.56 2.20; N 1.57 -2.79 -0.04; N -2.45 -0.37 -2.15; Si 3.09 1.06 0.84; Si 2.73 -1.81 -0.90; N 3.42 -0.29 -0.27; N -0.98 3.32 0.19; Si 0.62 -1.25 -3.22; N -2.61 -0.13 2.44"}, "highest_top": {"distance_from_the_lowest_site_Å": 4.9, "film's_bonds_changed_since_then": "none", "neighbours_Å": "N 1.80, N 1.90, N 2.21, Si 2.26", "guest's_Bader_charge_e": 0.44, "cell's_moment_μB": 1.0, "guest's_Hirshfeld_moment_μB": 0.74, "lowest_empty_level": {"over_the_film's_valence_edge_eV": 0.93, "share_on_the_guest": 0.64}, "film's_strain_energy_eV": 1.01, "atoms_within_3.6_Å_of_the_guest_xyz": "N -1.22 0.51 1.22; N 0.18 0.53 -1.82; N 1.84 -1.20 -0.25; Si 0.02 2.02 1.01; Si 0.82 -0.97 -1.91; Si -0.71 -1.11 1.99; N 1.79 1.78 0.98; Si 0.71 -2.63 -0.03; Si -0.84 1.84 -1.86; N -0.09 -2.35 -1.49; Si 2.75 0.37 0.68; N -0.52 2.81 -0.43; N -0.37 -2.65 1.28; N 0.62 -0.52 2.87; N -2.51 1.49 -1.51; Si -2.82 0.98 1.74"}, "hops": [{"top_eV": 0.53, "neighbours_at_the_top_Å": "N 1.87, N 2.08, Si 2.77, Si 2.82", "next_site_eV": 0.09, "neighbours_there_Å": "N 2.02, N 2.05, N 2.15", "guest_moves_Å": 2.0, "film's_largest_move_Å": 0.3, "lesser_sites_passed": 1}, {"top_eV": 2.44, "neighbours_at_the_top_Å": "N 1.80, N 1.90, N 2.21, Si 2.26", "next_site_eV": 0.94, "neighbours_there_Å": "N 1.91, N 2.05, N 2.06, Si 2.38", "guest_moves_Å": 4.2, "film's_largest_move_Å": 0.3, "lesser_sites_passed": 1}, {"top_eV": 2.1, "neighbours_at_the_top_Å": "N 2.01, Si 2.21, N 2.21, N 2.34, N 2.45", "next_site_eV": 0.76, "neighbours_there_Å": "N 2.09, N 2.13, N 2.20, N 2.20, Si 2.41", "guest_moves_Å": 3.5, "film's_largest_move_Å": 0.2, "lesser_sites_passed": 1}, {"top_eV": 1.62, "top_is": "a site with next to no barrier beside it", "neighbours_at_the_top_Å": "N 1.94, N 2.01, N 2.06, Si 2.41", "next_site_eV": 1.62, "neighbours_there_Å": "N 1.94, N 2.01, N 2.06, Si 2.41", "guest_moves_Å": 1.6, "film's_largest_move_Å": 0.2}], "film's_bonds_changed_at_the_end": "none", "lasting_change_in_the_film_eV": 0.0}}, "cell 4": {"search": "6 paths that a learned potential proposed, 664 pulls (131 of them drawing together atoms of the film that had lost a bond) and 20 bands met 183 sites and 52 converged saddles, in 18,545 force calls, of which the last 7,311 gained little or nothing.", "barrier_eV": {"r²SCAN": 3.01, "r²SCAN+rVV10": 3.03, "PBEsol": 2.92, "HSE06": 2.8, "DD-PBE0": 2.8}, "r²SCAN": {"lowest_site": {"film's_bonds_changed": {"broken": {"Si–N": 2}, "made": {"Si–N": 1}}, "neighbours_Å": "N 1.97, N 1.99, N 2.05, Si 2.15, N 2.24", "guest's_Bader_charge_e": 0.53, "cell's_moment_μB": 1.0, "guest's_Hirshfeld_moment_μB": 0.86, "highest_filled_level": {"over_the_film's_valence_edge_eV": -0.14, "share_on_the_guest": 0.33}, "lowest_empty_level": {"over_the_film's_valence_edge_eV": 1.82, "share_on_the_guest": 0.65}, "film's_strain_energy_eV": 1.54, "atoms_within_3.6_Å_of_the_guest_xyz": "N 0.25 1.92 -0.36; N 0.84 -1.66 0.70; N -1.62 -0.38 1.20; Si 1.28 -0.45 1.66; N 0.23 0.10 -2.22; Si 1.16 1.48 -1.86; Si 0.39 -2.74 -0.44; Si -1.42 2.35 -0.74; Si -2.41 -1.59 0.27; N -1.31 -2.51 -0.76; N -2.36 1.22 -1.57; Si -1.47 -0.03 2.83; N 0.32 -0.03 3.19; Si 0.93 2.94 0.96; Si 1.22 -1.10 -2.97; N 2.79 1.33 -1.42; N 1.17 -2.55 -1.99; N 2.98 -0.25 1.90; N 1.75 2.11 2.26; N -2.16 2.73 0.70; Si -1.86 0.40 -3.04"}, "highest_top": {"distance_from_the_lowest_site_Å": 3.1, "film's_bonds_changed_since_then": {"broken": {"Si–N": 2}, "made": {"Si–N": 3}}, "neighbours_Å": "N 1.89, N 1.98, N 2.16, N 2.20, Si 2.32", "guest's_Bader_charge_e": 0.62, "cell's_moment_μB": 1.0, "guest's_Hirshfeld_moment_μB": 0.86, "highest_filled_level": {"over_the_film's_valence_edge_eV": 1.1, "share_on_the_guest": 0.69}, "lowest_empty_level": {"over_the_film's_valence_edge_eV": 2.43, "share_on_the_guest": 0.69}, "film's_strain_energy_eV": 2.58, "atoms_within_3.6_Å_of_the_guest_xyz": "N 1.15 -1.49 -0.23; N 0.92 1.74 -0.21; N -0.67 -1.10 1.73; N -1.23 0.85 -1.61; Si 0.41 1.49 -1.74; Si 0.64 -2.18 1.17; Si 1.42 1.95 1.28; Si -2.31 -1.10 1.27; Si -2.39 1.50 -0.47; N -2.92 0.40 0.67; N 1.40 0.65 2.79; N 1.27 0.54 -2.87; Si -0.15 -0.53 3.26; N -1.67 2.88 0.37; Si 2.03 -2.33 -1.32; N 3.24 -0.07 0.91; N -2.66 -2.33 0.14; Si -1.68 0.18 -3.15"}, "hops": [{"top_eV": 1.94, "top_is": "the highest point of a pull or a band, as no saddle converged", "neighbours_at_the_top_Å": "N 1.92, N 2.01, Si 2.22, Si 2.39, N 2.50", "next_site_eV": 0.53, "neighbours_there_Å": "N 1.91, N 1.97, N 2.10", "guest_moves_Å": 2.2, "film's_largest_move_Å": 1.1}, {"top_eV": 1.45, "neighbours_at_the_top_Å": "N 1.73, N 1.82", "next_site_eV": 0.87, "neighbours_there_Å": "N 1.87, N 1.94, N 2.00, Si 2.16, N 2.47", "guest_moves_Å": 2.2, "film's_largest_move_Å": 1.0, "lesser_sites_passed": 2}, {"top_eV": 2.93, "neighbours_at_the_top_Å": "N 1.91, N 1.99, N 2.00, Si 2.37, Si 2.38, N 2.39, N 2.46", "next_site_eV": 1.91, "neighbours_there_Å": "N 1.94, N 2.00, N 2.02, N 2.21, Si 2.32, Si 2.35, N 2.43", "guest_moves_Å": 1.9, "film's_largest_move_Å": 1.4, "lesser_sites_passed": 2}, {"top_eV": 3.01, "neighbours_at_the_top_Å": "N 1.89, N 1.98, N 2.16, N 2.20, Si 2.32", "next_site_eV": 1.56, "neighbours_there_Å": "N 1.96, N 1.98, N 2.01", "guest_moves_Å": 4.1, "film's_largest_move_Å": 1.3, "lesser_sites_passed": 5}, {"top_eV": 1.85, "neighbours_at_the_top_Å": "N 2.02, N 2.08, N 2.33, N 2.35, Si 2.36, N 2.53", "next_site_eV": 0.35, "neighbours_there_Å": "N 1.99, N 1.99, N 2.15", "guest_moves_Å": 3.5, "film's_largest_move_Å": 0.4}, {"top_eV": 2.22, "neighbours_at_the_top_Å": "N 1.96, N 2.07, Si 2.23, N 2.42", "next_site_eV": 0.44, "neighbours_there_Å": "N 1.93, N 1.94, N 2.07", "guest_moves_Å": 5.5, "film's_largest_move_Å": 1.0, "lesser_sites_passed": 2}], "film's_bonds_changed_at_the_end": {"broken": {"Si–N": 2}, "made": {"Si–N": 3}}, "lasting_change_in_the_film_eV": -0.49}}}, "doubts": ["Some of these results are doubtful; see the notes after them."], "notes_on_the_results": {"doubts": ["At the lowest site in cell 1, the guest binds to or undoes a flaw of the cell's own (N with 4 bonds, Si with 5 bonds), which may hold some of the charge, and may be rarer in a real film.", "At the lowest site in cell 2, the guest binds to or undoes a flaw of the cell's own (Si with 5 bonds), which may hold some of the charge, and may be rarer in a real film.", "In cell 2 the guest leaves the film damaged, so a lower way probably exists, which may be a collective one.", "At the lowest site in cell 3, the guest binds to or undoes a flaw of the cell's own (N with 2 bonds, N with 4 bonds, Si with 5 bonds), which may hold some of the charge, and may be rarer in a real film.", "At the lowest site in cell 4, the guest binds to or undoes a flaw of the cell's own (N with 2 bonds, N with 4 bonds, Si with 5 bonds), which may hold some of the charge, and may be rarer in a real film."]}, "run_times": ["further relaxations at one charge, in r²SCAN at the searches' cutoff, in our DFT code, 4 runs (113 atoms): 81 to 89 s each on one H200.", "a stretch of the search for hops, in r²SCAN at the searches' cutoff, in our DFT code, 6 runs (113 atoms): 647 to 1,608 s each on one H200.", "bands that could complete a lower chain, in r²SCAN at the searches' cutoff, in our DFT code, 5 runs (113 atoms): 42 to 109 s each on one H100.", "single points in r²SCAN, with the search for lower states, in our DFT code, 14 runs (112 to 113 atoms): 24 to 514 s each on 8 vCPUs (AMD EPYC, AMD EPYC 9755, Intel Xeon 6975P-C).", "single points in r²SCAN, then r²SCAN+rVV10, then PBEsol, with the search for lower states, in our DFT code, 11 runs (113 atoms): 119 to 335 s each on 8 vCPUs (AMD EPYC, AMD EPYC 9755, Intel Xeon Platinum 8259CL).", "single points in HSE06, then DD-PBE0, with the search for lower states, in our DFT code, 9 runs (113 atoms): 20 to 25 s each on one H200.", "relaxations of the film with the guest taken out, in r²SCAN at the searches' cutoff, in our DFT code, 4 runs (112 atoms): 84 to 153 s each on 4 vCPUs (AMD EPYC, AMD EPYC 9755).", "searches for saddles and their ends with a learned potential, and not DFT, 4 runs (113 atoms): 271 to 319 s each on one shared H100.", "saddles from proposed paths, in r²SCAN at the searches' cutoff, in our DFT code, 2 runs (113 atoms): 136 to 140 s each on one H200.", "a stretch of the search for hops, in r²SCAN at the searches' cutoff, in our DFT code (113 atoms): 1,642 s on one H100.", "single points in HSE06, then DD-PBE0, with the search for lower states, in our DFT code, 2 runs (113 atoms): 25 to 30 s each on one H100."]}